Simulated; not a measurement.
{"formula": "HoCoC2", "space_group": "Amm2", "property": "optical response and colour of a metal", "method": {"name": "r²SCAN", "program": "our DFT code", "known_error": "In our tests on 21 metals, its reflectance near 633 nm missed the measured one by 4 percentage points in the median, but by 19 to 28 in copper, TiN and AuAl₂, and in an earlier test by 38 in VN."}, "notes": ["The spectrum is that of independent particles, without local fields or spin–orbit coupling. The free electrons' damping isn't calculated, but taken as 0.1 eV. The transitions between bands are smeared by 0.1 eV, and their lifetimes, which would smooth peaks and dips, are left out.", "A reflectance is a flat surface's at normal incidence, and the colour is that of its mirror reflection in daylight. They and ε are means over polarisations. The film is free-standing and has that mean ε, and the sunlight is AM1.5G. The sphere is far smaller than the wavelength, and a value for a range is a mean over photon energy. The dip is the lowest clear local minimum from 390 to 750 nm, and its place is only rough.", "The 4f electrons of Ho are held in the core, so every transition from or to them is missing.", "The lowest plasmon is taken as the first energy at which ε₁ rises through zero with an ε₂ under 2, or under 5 if that zero is sharp. The strongest peak of energy loss can lie far higher. Over 8 eV ε₁ often grazes zero, so the plasmon can be many eV wide, and another zero could have counted. Its energy hasn't been tested against measurement.", "The remaining notes are on the crystal's structure and ground state.", "Ho is calculated as trivalent, with its 4f electrons held in the core, so their moment and levels are left out. Its PAW file is pslibrary's, regenerated with an added f projector that was set by agreement with VASP."], "structure": {"cell": {"a": 3.529, "b": 4.461, "c": 5.944}, "sites": [["Ho", "2a", 0, 0, 0], ["Co", "2b", 0.5, 0, 0.3845], ["C", "4e", 0.5, 0.1542, 0.693]], "relaxed_in": "r²SCAN", "starting_structure": "a calculated one from the Materials Project"}, "values": {"unscreened_plasma_energy_of_free_electrons_eV": 2.29, "least_unscreened_plasma_energy_over_polarisations_eV": 2.06, "polarisation_of_plasmon_and_onset": "along a", "lowest_plasmon_eV": 17.76, "interband_onset_eV": null, "reflectance_percent": {"450 nm": 40, "550 nm": 33, "633 nm": 37, "650 nm": 39}, "permittivity_at_633_nm": {"ε1": 5.0, "ε2": 13}, "dip_in_reflectance": {"wavelength_nm": 550, "reflectance_percent": 33}, "interband_ε2": {"0.5 eV": 10, "0.75 eV": 23, "1 eV": 15, "1.25 eV": 15, "1.5 eV": 12, "2 eV": 12, "3 eV": 12, "5 eV": 5.6}, "colour_CIELAB": {"L*": 65, "a*": 5, "b*": -6, "C*": 7}, "sunlight_absorbed_by_an_opaque_piece_percent": 56, "daylight_through_a_10_nm_film_percent": 39, "width_of_hyperbolic_range_eV": 0.39, "absorption_of_a_small_sphere_in_water_um2_per_um3": {"400 to 700 nm": 12, "700 to 1350 nm": 8.4}, "mean_interband_ε2_from_800_to_2500_nm": 16}, "ground_state": {"method": "r²SCAN", "program": "our DFT code", "energy_above_hull_meV_per_atom": 0, "magnetic_order_without_4f_moments": "none"}, "notes_on_the_results": {"notes": ["The free electrons' plasma energy is 2.29 eV (2.6 along a, 2.1 along b and 2.2 along c). The plasmon is given for light polarised along a, where the crystal conducts best. That polarisation's ε₁ first rises through zero at 0.43 eV, but with an ε₂ of 22 that is too damped to count as a plasmon. The lowest zero that is sharp, or has little loss, is the plasmon at 17.76 eV.", "Up to 8 eV, the mean ε₂ of the transitions between bands has local peaks of 24 at 0.7 eV, 12 at 2.8 eV and 7.2 at 6.0 eV. For light polarised along a, the ε₂ of the transitions between bands is already over 1 at 0.3 eV, the lowest energy that is looked at, so no onset is given. A clear window, in which it stays under 1 just above the plasmon, is looked for only where the plasmon lies under 5 eV.", "At 633 nm, by axis, ε is 2.7 + 3.2i along a, 11 + 20i along b and 1.2 + 14i along c. Depending on the polarisation, it reflects 17% along a, 49% along b and 47% along c, a contrast of 32 points.", "Between 0.5 and 5 eV, a small sphere of it in water absorbs with its most prominent peak at 4.52 eV, where its cross-section for each volume is 49 μm² per μm³ and ε is −0.06 + 7.5i for the polarisation that absorbs most. The sphere's plasmon needs ε₁ near −3.5 and a small ε₂.", "From 1.02 eV to 1.41 eV the crystal is hyperbolic: ε₁ is negative for one polarisation and positive for another, and in both larger in size than ε₂. The loss matters least at 1.24 eV, where ε is −9.9 + 8.6i along a, 21 + 16i along b and 15 + 21i along c. Its lower end is set by the negative ε₁, and just beyond it ε is −19 + 19i along a. Its upper end is set by the negative ε₁, and just beyond it ε is −5.0 + 5.0i along a."]}, "run_times": {"this_property": ["Our DFT code, r²SCAN single point with independent-particle optics (4 atoms, 1,200 k-points, 26 empty bands): 5.7 min on 4 vCPUs (AMD EPYC)."]}}